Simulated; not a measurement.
{"film": "amorphous In–Ga–Zn oxide (In:Ga:Zn = 5:1:3)", "defect": "one added H", "method": "Plane-wave PAW DFT in VASP 6.6.1, with the potentials In_d, Ga_d_GW, Zn, O and H, at 450 eV, in a periodic amorphous cell of about 72 metal atoms, made self-consistent at the one k-point (¼, ¼, ¼). Each run begins with a rough one in PBEsol, which in a charged cell gives a BRMIX warning, as it starts from neutral atoms. Every run is a single point at a structure that r²SCAN relaxed in our DFT code, in a cell that a learned potential had quenched. A defect's structure is a minimum from a search about one site. It needn't be the lowest there, nor its charge the stable one. The cell has one defect for about 100 O, and a uniform background cancels any charge. Its O are matched to the perfect film's by the least movement, which also names any vacant site, and a distance from the defect is from the nearest of that site and its H. r²SCAN and LAK are meta-GGAs, and HSE06 is a screened hybrid. A quadrupole coupling, as NMR sees it, is C_Q = eQV_zz/h, where V_zz is the largest principal value in size of the electric field gradient at the nucleus, with the atoms at rest and no spin. η is that tensor's asymmetry, from 0 to 1, and near 1 the sign of C_Q means little. Q is 2.85783 for ²H, −25.58 for ¹⁷O, 772 for ¹¹⁵In, 107 for ⁷¹Ga and 122 for ⁶⁷Zn, in mb (Pyykkö, Mol. Phys. 116, 1328, 2018), the last good to 8%. The cores are frozen, so their polarisation is left out. The atoms described are any H, any hydroxyl's O, the nearest metal to any H on metal and, where electrons are trapped, the nearby metal or pair of metals whose spheres gain most s electrons in r²SCAN. Beside an H, those must also match the metals that hold the electrons in our DFT code. If that leaves no O or no metal, the most changed one is added, which is that within 4 Å whose 1s level the defect moves most, up or down. In, Ga and Zn count as bonded to O within 2.65, 2.35 and 2.5 Å, and to H within 2.45, 2.2 and 2.25, and H to O within 1.3.", "film's_making": "The film is modelled by 6 cubic, periodic and stoichiometric cells of 168 atoms, with no surface and no hydrogen of their own. A learned potential cooled each from a melt, at 10 K/ps from 1,900 to 700 K, at no pressure. 2 more of this film's cells were dropped for beginning to crystallise. r²SCAN relaxed the cells to zero pressure, though a cube keeps a shear stress of about 1 GPa, and aged them: it put a vacancy (neutral, and +2) or a proton at each O, or a hydride beside each metal atom, relaxed, undid that and relaxed again, and kept any form that was over 0.04 eV lower with no O–O or metal–metal bond. A wider search can still find lower ones. A sputtered or ALD film isn't made so, and its structure may differ.", "known_errors": "Against PySCF's r²SCAN with all electrons in 11 small molecules, the gradients at In, Ga and Zn were on average 10 to 12% too small with the usual potentials, and 2 to 4% with semicore ones, which free the next s and p shells. With either they were about 4% too small at O, and 3% too large at H. In four cells of amorphous InGaZnO₄, semicore potentials raised In's by 10%, Ga's by 9% and Zn's by 4%. No value here is corrected for that. In five defects' cells with the usual potentials, a cutoff of 600 eV or four k-points moved an element's in r²SCAN by under 1% on average. No larger cell was tried, and no second code has repeated a film.", "lab_check": "Against seven measured couplings of Zn, Ga and O in crystalline oxides and hydroxides, r²SCAN's median miss was 20%, which misses our bar of 15%, LAK's 20% and HSE06's 18%. r²SCAN's were 20 to 26% too small at three Ga, 43% at the one Zn, and up to 17% too large at three O. With semicore potentials, which we tried afterwards, its median miss was 18%. We found none at In or H, or in a film.", "series": "Quadrupole couplings: added H atoms in amorphous In–Ga–Zn oxide (In:Ga:Zn = 5:1:3)", "cell": {"name": "cell 6, site 143", "atoms_with_no_defect": "In40 Ga8 Zn24 O96", "side_Å": 12.89, "film's_density_g/cm³": 6.31}, "charge": "−1", "hydrogen_is": "H on metal", "atoms_within_4_Å_of_the_defect_or_described_below,_by_their_numbers_in_this_cell,_xyz_in_Å": "H 168: 0.00 0.00 0.00; In 39: -1.13 -0.47 1.34; In 5: 1.36 1.27 -0.37; O 120: 1.22 0.14 -2.19; O 74: -0.50 2.41 -0.80; Zn 69: -1.64 1.07 -1.83; O 143: -1.44 -2.26 0.29; O 83: 0.33 -0.51 2.81; O 165: -2.00 1.38 1.67; O 123: 3.08 -0.05 0.32; O 91: 1.74 2.06 1.78; O 148: 1.66 -2.77 -0.41; O 96: -1.88 -0.82 -2.55; Zn 58: -1.26 3.01 0.85; In 23: 1.75 -1.84 -2.23; Zn 64: -1.55 -2.52 -1.72; In 27: 2.79 -2.04 1.20; O 163: -2.38 -0.98 3.00; Zn 53: 0.69 1.20 -3.71; In 0: 1.92 0.74 3.38", "about_this_form": ["This form came from a search for H on metal, which usually isn't the lowest at this charge: in r²SCAN a hydroxyl beside a metal–metal bond is often lower.", "The film doesn't go back once this defect is undone, so its changes include a lasting rearrangement."], "nuclei": [{"nucleus": "²H of atom 168", "is": "an H on metal", "neighbours_(and_how_many_O_each_metal_has)": "In at 1.81 Å (4 O), In at 1.90 Å (5 O); nearest O at 2.51 and 2.59 Å", "C_Q_MHz": {"r²SCAN": 0.071, "LAK": 0.074, "HSE06": 0.073}, "η": {"r²SCAN": 0.13, "LAK": 0.13, "HSE06": 0.13}}, {"nucleus": "¹⁷O of atom 96", "is": "the most changed O within 4 Å", "neighbours_(and_how_many_O_each_metal_has)": "Ga at 1.89 Å (4 O), Zn at 1.92 Å (4 O), Zn at 2.04 Å (4 O)", "from_the_defect_Å": 3.27, "in_the_perfect_film": "Ga at 1.89 Å (4 O), Zn at 1.93 Å (4 O), Zn at 1.95 Å (4 O)", "moved_from_there_Å": 0.1, "in_the_perfect_film_in_r²SCAN": {"C_Q_MHz": 4.11, "η": 0.3}, "C_Q_MHz": {"r²SCAN": 4.12, "LAK": 3.87, "HSE06": 4.26}, "η": {"r²SCAN": 0.47, "LAK": 0.51, "HSE06": 0.48}}, {"nucleus": "¹¹⁵In of atom 39", "is": "the nearest metal to an H on metal", "neighbours": "O at 2.07, 2.07, 2.10 and 2.15 Å; H at 1.81 Å; nearest metal Zn at 3.22 Å", "from_the_defect_Å": 1.81, "in_the_perfect_film": "O at 2.06, 2.08, 2.08, 2.15 and 2.22 Å; nearest metal Zn at 3.20 Å", "moved_from_there_Å": 0.22, "in_the_perfect_film_in_r²SCAN": {"C_Q_MHz": -178, "η": 0.66}, "C_Q_MHz": {"r²SCAN": 151, "LAK": 151, "HSE06": 156}, "η": {"r²SCAN": 0.84, "LAK": 0.83, "HSE06": 0.83}}], "other_atoms_within_4_Å": {"columns": "the atom (and its neighbours), its distance from the defect in Å, C_Q in MHz in the perfect film in r²SCAN, the same here in r²SCAN, LAK and HSE06, and η here in r²SCAN", "rows": ["In 5 (5 O and 1 H, was 5 O) 1.90 231 -195 -194 -201 0.38", "O 120 (In2Zn) 2.51 4.57 5.10 4.74 5.34 0.59", "O 74 (In2Zn2) 2.59 2.47 -0.82 -0.79 -0.80 0.76", "Zn 69 (4 O) 2.68 -24.4 17.4 17.8 17.9 0.12", "O 143 (In2Zn2) 2.70 3.39 2.79 2.63 2.93 0.78", "O 83 (In3) 2.87 4.16 3.90 3.55 4.18 0.22", "O 165 (In2Zn2) 2.95 -1.93 1.82 -1.68 1.99 0.97", "O 123 (In2Zn2) 3.09 3.20 2.78 2.63 2.98 0.75", "O 91 (In2Zn2) 3.23 2.24 -2.28 -2.20 2.43 0.98", "O 148 (In3) 3.26 4.92 5.04 4.67 5.30 0.27", "Zn 58 (4 O) 3.37 -20.4 -22.1 -22.4 -23.1 0.74", "In 23 (5 O) 3.38 -148 178 178 190 0.84", "Zn 64 (4 O) 3.42 -13.5 -18.2 -18.4 -19.0 0.21", "In 27 (5 O) 3.66 169 -187 -184 -194 0.86", "O 163 (In3Ga) 3.96 -2.65 -3.14 -3.04 -3.22 0.79", "Zn 53 (4 O) 3.96 18.3 19.5 20.0 19.7 0.55", "In 0 (5 O) 3.96 291 291 287 306 0.49"]}, "run_times": ["r²SCAN ground state, with core levels and field gradients, in VASP, 2 runs (168 to 169 atoms): 610 to 766 s each on 16 vCPUs (AMD EPYC, Intel Xeon).", "LAK ground state, with core levels and field gradients, in VASP (169 atoms): 650 s on 16 vCPUs (Intel Xeon).", "HSE06 ground state, with core levels and field gradients, in VASP (169 atoms): 3,742 s on 16 vCPUs (Intel Xeon)."]}